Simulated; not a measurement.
{"formula": "La2RhIr3P4", "space_group": "P-4m2", "property": "Bader charges", "method": {"name": "r²SCAN, with Bader's analysis of the density", "program": "our DFT code", "known_error": "In our tests on over 100 crystals, our DFT code's and VASP's mean charges of an element differed by 0.01 e in the median, and by about 0.3 e at most, in perchlorates, where our DFT code's match a calculation with all the electrons."}, "notes": ["Sites are numbered by element in the order of the structure's list, and are given only where an element's atoms differ by 0.05 e or more.", "A Bader charge is not an oxidation state: in a salt it's usually smaller, and in an alloy it also counts how the atoms share the space.", "Our own script averages the atoms' charges, and gives any maximum of the density on a bond between two like atoms of a non-metal or metalloid to those atoms.", "Electrons between the atoms, as in an electride, count as an atom's unless the density has a maximum there.", "The values leave out spin–orbit coupling."], "caution": "The crystal's structure or ground state is in some doubt; see the notes after the results.", "structure": {"cell": {"a": 4.219, "c": 9.583}, "sites": [["La", "2g", 0, 0.5, 0.2577], ["Rh", "1a", 0, 0, 0], ["Ir", "1b", 0.5, 0.5, 0], ["Ir", "2g", 0, 0.5, 0.6103], ["P", "1c", 0.5, 0.5, 0.5], ["P", "1d", 0, 0, 0.5], ["P", "2g", 0, 0.5, 0.8633]], "relaxed_in": "r²SCAN", "starting_structure": "a calculated one from the Alexandria database"}, "values": {"mean_charges_e": {"La": 1.6, "Rh": -0.23, "Ir": -0.62, "P": -0.28}, "charges_of_unlike_sites_e": {"Ir1": -0.54, "Ir2": -0.67, "P1": -0.17, "P2": -0.17, "P3": -0.38}, "mean_basin_volumes_Å3": {"La": 19.1, "Rh": 16.8, "Ir": 18.8, "P": 14.8}}, "ground_state": {"method": "r²SCAN", "program": "our DFT code", "energy_above_hull_meV_per_atom": 8, "magnetic_order": "ferromagnetic", "kind_of_order_is_decided_in_this_method": false}, "notes_on_the_results": {"notes": ["The remaining notes are on the crystal's structure and ground state.", "The magnetic order is undecided, since the lowest states are too close to rank with confidence. DFT often gives a metal weak moments that the real one lacks, so this one's may not be real.", "Spin–orbit coupling takes the ground state's largest spin moment from 0.16 to 0.11 μB."]}, "run_times": {"this_property": ["Our DFT code, r²SCAN single point with Bader charges (10 atoms, 576 k-points, spin-polarised): 41 s on 16 vCPUs (AMD EPYC)."]}}